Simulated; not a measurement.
{"formula": "Ba4Nb14O23", "space_group": "Cmmm", "property": "a calculation that gave no result", "of": {"calculation": "the vibrations' shifts with pressure"}, "method": {"name": "the vibrations' shifts with pressure, for the crystal as relaxed in r²SCAN", "program": "dft"}, "structure": {"cell": {"a": 12.471, "b": 20.834, "c": 4.154}, "sites": [["Ba", "8p", 0.1692, 0.3981, 0], ["Nb", "2a", 0, 0, 0], ["Nb", "2c", 0.5, 0, 0.5], ["Nb", "4h", 0.1632, 0, 0.5], ["Nb", "4i", 0, 0.2034, 0], ["Nb", "4j", 0, 0.099, 0.5], ["Nb", "4j", 0, 0.2975, 0.5], ["Nb", "8q", 0.1597, 0.201, 0.5], ["O", "2b", 0.5, 0, 0], ["O", "4g", 0.1706, 0, 0], ["O", "4h", 0.339, 0, 0.5], ["O", "4i", 0, 0.1002, 0], ["O", "4i", 0, 0.3039, 0], ["O", "4j", 0, 0.4045, 0.5], ["O", "8p", 0.1668, 0.1962, 0], ["O", "8q", 0.1665, 0.3013, 0.5], ["O", "8q", 0.1699, 0.0996, 0.5]], "relaxed_in": "r²SCAN", "starting_structure": "a measured one from the Crystallography Open Database"}, "ground_state": {"method": "r²SCAN", "program": "dft", "energy_above_hull_meV_per_atom": 0, "magnetic_order": "none"}, "notes_on_the_results": {"notes": ["It was stopped before it finished."]}, "run_times": {"this_calculation": ["r²SCAN relaxation in a fixed cell, 8 runs (41 atoms, 160 k-points): from 50 s (4 steps) to 3.7 min (7 steps) on 16 vCPUs, summing to 17 min.", "r²SCAN DFPT Γ-point phonons with their ground state (41 atoms, 160 k-points): 5.5 h on 16 vCPUs (AMD EPYC).", "r²SCAN DFPT Γ-point phonons with their ground state, unfinished (41 atoms, 160 k-points): 6.7 h on 16 vCPUs (Intel Xeon).", "Together these used 200 vCPU-hours."]}}